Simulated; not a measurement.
{"formula": "KGaTi2O6", "space_group": "C2/c", "property": "electric field gradients and quadrupole couplings", "method": {"name": "r²SCAN", "program": "dft", "known_error": "In our tests on 74 crystals, 83 quadrupole couplings of various elements lay typically 10% from the measured ones, and within 25% four times in five, though small ones can be far off."}, "notes": ["The gradients are for atoms at rest. Vzz is the tensor's principal value of largest size. A coupling is the size of eQVzz/h, for the isotope's tabulated quadrupole moment Q (Stone, IAEA, INDC(NDS)-0833, 2021). A site's number counts its element's sites in the structure's order.", "The remaining notes are on the crystal's structure and ground state.", "In a wide-gap oxide of Ti, V, Nb, Ta, Mo or W, the gap in r²SCAN is typically 0 to 15% below the measured edge of absorption, by our tests."], "caution": "Some of these results are doubtful; see the notes after them.", "values": {"sites": {"K": {"Vzz_1e21_V_per_m2": 2.57, "asymmetry": 0.24, "isotope": "39K", "quadrupole_coupling_size_MHz": 3.74, "highest_NQR_line_MHz": 1.89}, "Ga": {"Vzz_1e21_V_per_m2": -2.3, "asymmetry": 1.0, "isotope": "69Ga", "quadrupole_coupling_size_MHz": 9.52, "highest_NQR_line_MHz": 5.49}, "Ti": {"Vzz_1e21_V_per_m2": -1.74, "asymmetry": 0.95, "isotope": "49Ti", "quadrupole_coupling_size_MHz": 10.4, "highest_NQR_line_MHz": 2.02}, "O1": {"Vzz_1e21_V_per_m2": 6.39, "asymmetry": 0.41, "isotope": "17O", "quadrupole_coupling_size_MHz": 3.96, "highest_NQR_line_MHz": 1.15}, "O2": {"Vzz_1e21_V_per_m2": 2.43, "asymmetry": 0.85, "isotope": "17O", "quadrupole_coupling_size_MHz": 1.51, "highest_NQR_line_MHz": 0.408}, "O3": {"Vzz_1e21_V_per_m2": 5.24, "asymmetry": 0.16, "isotope": "17O", "quadrupole_coupling_size_MHz": 3.24, "highest_NQR_line_MHz": 0.969}}}, "structure": {"cell": {"a": 9.213, "b": 11.502, "c": 6.181, "beta": 112.55}, "sites": [["K", "4e", 0, 0.1047, 0.25], ["Ga", "4e", 0, 0.7992, 0.25], ["Ti", "8f", 0.1433, 0.421, 0.1577], ["O", "8f", 0.0782, 0.2823, 0.0231], ["O", "8f", 0.1195, 0.4608, 0.4444], ["O", "8f", 0.1461, 0.0987, 0.7217]], "relaxed_in": "r²SCAN", "starting_structure": "a calculated one from the Alexandria database"}, "ground_state": {"method": "r²SCAN", "program": "dft", "energy_above_hull_meV_per_atom": 56, "magnetic_order": "none"}, "notes_on_the_results": {"notes": ["By Löwdin's projections, Ga's p orbital along the axis of Vzz holds 0.46 electrons, and the two across it 0.42 each on average. These counts move charge from anions to cations, so they compare only between sites with like neighbours, and to about 0.03 electron. In our tests an imbalance of under 0.2 electron followed the gradient poorly.", "Where the asymmetry is near 1, Vzz's sign and axis say little."]}, "run_times": {"this_property": ["r²SCAN single point with electric field gradients (20 atoms, 150 k-points): 15 s on 16 vCPUs (Intel Xeon).", "r²SCAN single point (20 atoms, 150 k-points): 19 s on 16 vCPUs (Intel Xeon).", "Together these used 9.1 vCPU-minutes."]}}